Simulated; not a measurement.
{"formula": "C10H32CoN6O16S2", "space_group": "P-1", "property": "orbital make-up of the electronic states", "method": {"name": "r²SCAN+U+rVV10 (U = 2.3 eV on Co), with Löwdin's projections of the states", "program": "our DFT code", "known_error": "In our tests on eleven compounds of Cr to Ni, VASP's U, which acts on other orbitals than our DFT code's, gave the d states 1 to 9 points more of the valence edge, in one made the lowest empty state another band's, and moved the d states' centre up by up to 0.4 eV and the anion's p down by up to 0.6 in the five where those were compared, while another choice of orbitals often changes a share by 10 to 60% of itself."}, "notes": ["Our DFT code projects the states on free atoms' orbitals, made orthogonal by Löwdin's method, and our own script averages over energy, so counts and shares are approximate.", "A shell's centre is the mean energy of the middle 80% of its filled states, over all its element's atoms, and its marks are the means around their 10% and 90% points. Its count includes its share of the bonds, so a formally empty shell has one too.", "What a shell has below the lowest energy that is counted, as in the 2s bands of N, O and F, is left out, so its count can be short.", "Energies are from the valence-band top, and states are counted down to −12 eV. A shell may have gaps between its marks, so its centre is a mean and needn't be a level. Weight in a distant band can pull a mark far out, and the centre too.", "The U lowers the filled states of the shell that it acts on and raises the empty ones, so these figures depend on its size.", "The shares of the highest filled and the lowest empty state are means over any states that are degenerate with them. Those within 0.3 eV can differ, since a flatter band nearby can outweigh that state.", "The rest of the states lies in shells that aren't named, such as most elements' outer s, or in no orbital, as between the atoms. Most metals' empty p shells aren't projected on, so their neighbours' counts and shares take in part of that weight.", "The remaining notes are on the crystal's structure and ground state.", "In our tests on oxides, the gap in r²SCAN with a U missed measured ones by 0.5 eV on average, and was about as often too wide as too narrow.", "r²SCAN+U+rVV10 can choose the wrong magnetic order, or give one to a crystal that really has none."], "caution": "The crystal's structure or ground state is in some doubt; see the notes after the results.", "values": {"filled_shells": {"N 2p": {"electrons_per_atom": 3.6, "centre_eV": -5.36, "lower_mark_eV": -10.0, "upper_mark_eV": -1.2}, "H 1s": {"electrons_per_atom": 0.5, "centre_eV": -6.96, "lower_mark_eV": -9.9, "upper_mark_eV": -4.0}, "Co 3d": {"electrons_per_atom": 7.2, "centre_eV": -2.0, "lower_mark_eV": -5.2, "upper_mark_eV": -0.1}, "C 2p": {"electrons_per_atom": 2.5, "centre_eV": -5.53, "lower_mark_eV": -9.1, "upper_mark_eV": -2.3}, "O 2p": {"electrons_per_atom": 5.0, "centre_eV": -4.06, "lower_mark_eV": -8.0, "upper_mark_eV": -1.4}, "S 3p": {"electrons_per_atom": 1.2, "centre_eV": -6.76, "lower_mark_eV": -8.2, "upper_mark_eV": -4.7}}, "shares_within_0.3_eV_of_the_valence_band_top_percent": {"Co 3d": 85, "O 2p": 14, "the rest": 1}, "shares_within_0.3_eV_of_the_conduction_band_bottom_percent": {"C 2p": 64, "N 2p": 28, "H 1s": 4, "the rest": 4}, "shares_of_the_highest_filled_state_percent": {"Co 3d": 81, "O 2p": 18}, "shares_of_the_lowest_empty_state_percent": {"C 2p": 62, "N 2p": 30, "H 1s": 4, "the rest": 4}, "other_spins_edge_below_the_valence_band_top_eV": 0.58, "other_spins_edge_above_the_conduction_band_bottom_eV": 0.0, "top_and_bottom_have_opposite_spins": true}, "structure": {"cell": {"a": 6.376, "b": 7.64, "c": 12.722, "alpha": 81.19, "beta": 80.66, "gamma": 73.54}, "sites": [["N", "2i", 0.1336, 0.6968, 0.5309], ["N", "2i", 0.1505, 0.4046, 0.3651], ["N", "2i", 0.2259, 0.2066, 0.5185], ["H", "2i", 0.0409, 0.6995, 0.1365], ["H", "2i", 0.0427, 0.4785, 0.3126], ["H", "2i", 0.1097, 0.7289, 0.8792], ["H", "2i", 0.1462, 0.2247, 0.0968], ["H", "2i", 0.1278, 0.9743, 0.3011], ["H", "2i", 0.2414, 0.6218, 0.5853], ["H", "2i", 0.258, 0.7618, 0.1342], ["H", "2i", 0.2514, 0.8978, 0.7331], ["H", "2i", 0.3083, 0.4163, 0.3544], ["H", "2i", 0.3466, 0.4063, -0.0099], ["H", "2i", 0.3853, 0.7846, 0.4347], ["H", "2i", 0.3962, 0.0694, 0.7061], ["H", "2i", 0.385, 0.0879, 0.8892], ["H", "2i", 0.4326, 0.3846, 0.0997], ["H", "2i", 0.4388, 0.8821, 0.9435], ["H", "2i", 0.453, 0.9013, 0.6176], ["Co", "1a", 0, 0, 0], ["C", "2i", 0.0704, 0.8957, 0.3725], ["C", "2i", 0.083, 0.3049, 0.4514], ["C", "2i", 0.1532, 0.1044, 0.6034], ["C", "2i", 0.2109, 0.7936, 0.4431], ["C", "2i", 0.3215, 0.9849, 0.6698], ["O", "2i", 0.0225, 0.168, 0.1139], ["O", "2i", 0.14, 0.3978, 0.7759], ["O", "2i", 0.1463, 0.7582, 0.0905], ["O", "2i", 0.3204, 0.996, 0.934], ["O", "2i", 0.3522, 0.5438, 0.8593], ["O", "2i", 0.3619, 0.3258, 0.0577], ["O", "2i", 0.4316, 0.5123, 0.6686], ["O", "2i", 0.481, 0.7562, 0.1998], ["S", "2i", 0.3609, 0.424, 0.7756]], "relaxed_in": "r²SCAN+U+rVV10 (U = 2.3 eV on Co)", "starting_structure": "a measured one from the Crystallography Open Database"}, "ground_state": {"method": "r²SCAN+U+rVV10", "program": "our DFT code", "energy_above_hull_meV_per_atom": 99, "magnetic_order": "ferromagnetic", "kind_of_order_is_decided_in_this_method": false}, "notes_on_the_results": {"notes": ["The remaining notes are on the crystal's structure and ground state.", "The magnetic order is undecided, since the lowest states are too close to rank with confidence.", "The electrons with a U may settle in several states, and this is the lowest that a search found in this cell."]}, "run_times": {"this_property": ["Our DFT code, r²SCAN+U+rVV10 single point with density of states (67 atoms, 48 k-points, 360-point k-mesh for the density of states, spin-polarised): 14 min on 16 vCPUs (Intel Xeon)."]}}